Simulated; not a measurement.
{"formula": "Cd2BeO3", "space_group": "Cmc2_1", "property": "Pockels effect", "method": {"name": "r²SCAN perturbation theory for χ⁽²⁾, the Raman tensors, the Born charges and the vibrations at Γ, in a clamped cell at 0 K and at low optical frequency", "program": "The DFT code, with our own scripts for combining those by Veithen, Gonze and Ghosez's formula", "known_error": "In our tests on three crystals whose gaps in r²SCAN are under 1.5 eV, CdSe's r was 0.9 times the measured one, GaAs's 1.4 times, and CuCl's had the wrong sign."}, "notes": ["r is in Voigt's notation, with x, y and z along a, b and c. Symmetry gives the entries that aren't listed, and all change sign in the inverted crystal.", "Each largest value is over all polarisations of the light and directions of the field. The field's sense, which isn't given, is the one that makes r positive, and its parts' signs follow that.", "A field E changes the refractive index n by −n³rE/2.", "The remaining notes are on the crystal's structure and ground state.", "The gap of an oxide of Zn, Cd, In or tetravalent Sn in r²SCAN is often half the real one."], "values": {"largest_r_pm_per_V": 3.25, "largest_n3r_pm_per_V": 32.0, "largest_n3r_over_the_permittivity_along_the_field_pm_per_V": 2.27, "of_the_largest_r": {"light_polarised": "along c", "field": "along c", "electrons_part_pm_per_V": 2.8, "ions_part_pm_per_V": 0.45, "clamped_permittivity_along_the_field": 14.1, "vibrations_that_give_most": [{"frequency_cm-1": 218, "part_pm_per_V": 0.39, "kinetic_energy": "68% on O, 22% on Cd and 10% on Be"}, {"frequency_cm-1": 419, "part_pm_per_V": 0.31, "kinetic_energy": "87% on O"}, {"frequency_cm-1": 90, "part_pm_per_V": -0.26, "kinetic_energy": "87% on Cd and 11% on O"}]}, "r_pm_per_V": {"r33": -3.25, "r13": 2.4, "r51": 1.69, "r23": 0.96, "r42": 0.58}, "electrons_parts_pm_per_V": {"r33": -2.8, "r13": 1.13, "r51": 1.1, "r23": 0.09, "r42": 0.09}, "ions_parts_pm_per_V": {"r33": -0.45, "r13": 1.27, "r51": 0.58, "r23": 0.87, "r42": 0.49}, "refractive_indices_for_light_polarised": {"along a": 2.117, "along b": 2.121, "along c": 2.144}}, "structure": {"cell": {"a": 10.066, "b": 5.78, "c": 4.972}, "sites": [["Cd", "8b", 0.1554, 0.186, 0], ["Be", "4a", 0, 0.3484, 0.4795], ["O", "4a", 0, 0.4127, 0.1562], ["O", "8b", 0.1367, 0.1936, 0.5453]], "relaxed_in": "r²SCAN", "starting_structure": "a calculated one from the Alexandria database"}, "ground_state": {"method": "r²SCAN", "program": "dft", "energy_above_hull_meV_per_atom": 82, "magnetic_order": "none"}, "notes_on_the_results": {"notes": ["The electrons' response keeps r²SCAN's own gap, which is about 1.2 eV on its k-mesh, though a mesh can miss the band edges. The cell is clamped, as above its acoustic resonances, so the part that a piezoelectric strain adds is left out.", "The product n³r is largest for about the same light and field as r.", "The ratio of n³r to the clamped permittivity along the field is largest for about the same light and field as r."]}, "run_times": {"this_property": ["r²SCAN DFPT Raman tensors and χ⁽²⁾ with their ground state (12 atoms, 80 k-points, 891-point k-mesh for the density and further k-points of its own for the field's response): 7.7 min on 16 vCPUs (AMD EPYC).", "r²SCAN DFPT Γ-point phonons, permittivity and Born charges with their ground state (12 atoms, 160 k-points, further k-points of its own for the field's response): 1.7 min on 16 vCPUs (AMD EPYC).", "Together these used 2.5 vCPU-hours."]}}